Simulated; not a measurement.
{"formula": "Rb2HgTeO4", "space_group": "I-4", "property": "Bader charges", "method": {"name": "r²SCAN+rVV10, with Bader's analysis of the density", "program": "our DFT code", "known_error": "In our tests on over 100 crystals, our DFT code's and VASP's mean charges of an element differed by 0.01 e in the median, and by about 0.3 e at most, in perchlorates, where our DFT code's match a calculation with all the electrons."}, "notes": ["A Bader charge is not an oxidation state: in a salt it's usually smaller, and in an alloy it also counts how the atoms share the space.", "Our own script averages the atoms' charges, and gives any maximum of the density on a bond between two like atoms of a non-metal or metalloid to those atoms.", "The values leave out spin–orbit coupling.", "The remaining notes are on the crystal's structure and ground state.", "The gap in r²SCAN+rVV10 is typically 20 to 30% too narrow, by our tests."], "structure": {"cell": {"a": 7.31, "c": 7.339}, "sites": [["Rb", "2a", 0, 0, 0], ["Rb", "2c", 0, 0.5, 0.25], ["Hg", "2b", 0, 0, 0.5], ["Te", "2d", 0, 0.5, 0.75], ["O", "8g", 0.118, 0.3379, 0.8981]], "relaxed_in": "r²SCAN+rVV10", "starting_structure": "a calculated one from the Alexandria database"}, "values": {"mean_charges_e": {"Rb": 0.87, "Hg": 0.03, "Te": 3.1, "O": -1.22}, "mean_basin_volumes_Å3": {"Rb": 29.0, "Hg": 42.0, "Te": 13.7, "O": 20.6}}, "ground_state": {"method": "r²SCAN+rVV10", "program": "our DFT code", "energy_above_hull_meV_per_atom": 154, "magnetic_order": "none"}, "run_times": {"this_property": ["Our DFT code, r²SCAN+rVV10 single point with Bader charges (8 atoms, 192 k-points): 27 s on 4 vCPUs (Intel Xeon)."]}}